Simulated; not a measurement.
{"what": "The passage of one Ar atom from the gas through monolayer 1H-WS₂ with two S vacancies, one in each face and as close as they can be.", "series": ["Gases through monolayer 1H-WS₂ with two S vacancies, one in each face and as close as they can be (the gas changes)", "Ar through openings in monolayer 1H-WS₂ (the opening changes)", "Ar through sheets with two chalcogen vacancies, one in each face and as close as they can be (the sheet changes)"], "method": "Plane-wave PAW DFT in VASP 6.6.1, with Gaussian smearing of 0.01 eV, and a correction of the energy for the cell's dipole. Structures, and every value that names no other method, are from r²SCAN+rVV10 on Γ alone, at its own lattice constant. Structures, paths and vibrations are on quicker settings (450 eV, coarser grids and softer datasets), and the values under energies are single points at 500 eV. At each minimum and top the next lower total moment was tried too. So was the next higher, if the free guest and the empty sheet have that much, if moments were opposed, or if the gap for turning a spin was under 1.2 eV. Where a low-lying state had two or more unpaired electrons on separate atoms, one start with those opposed was tried as well. The values of HSE06+D3(BJ), rev-vdW-DF2, RPBE+D3(0) are single points at those structures, from r²SCAN+rVV10's lowest spin state and any of another total within 0.4 eV, and not their own minima or saddles. D3 is added by the library dftd3, with no three-body term. Each value under energies includes the change that r²SCAN+rVV10 gave on a shifted 2×2 k-mesh. The periodic cell is neutral, with one guest, and the sheet free-standing, with no substrate or field. Spin is collinear, with no spin–orbit coupling. Energies are static, with no zero-point or thermal terms, except where they say so.", "search": "The learned potential PET-MAD-S 1.6 proposed the structures. It relaxed the gas from 36 random places and turns within the sheet, each at a fixed height and within 2.0 Å of the defect's middle, and from ten above it. From 6 of the lowest of those in which the gas and the sheet stayed whole, it pulled the gas out to both sides, which gave 6 whole ways through. r²SCAN+rVV10 followed the lowest 2 unlike ones from end to end, by our own optimiser: each image was relaxed across the path, with a spring to its proposed place, and the saddles of any highest humps were then converged with no spring. A saddle's order was tested only in the gas's own vibrations. Minima were relaxed in r²SCAN+rVV10 with every atom free and the cell fixed. No way was tried on which the gas comes out in pieces or changes atoms with the sheet, and reactions weren't searched for, so a lower route or minimum may exist.", "lab_check": "This kind missed four of its five marks against measurements, in r²SCAN+rVV10, one of them only for want of two rates. The barriers out of bilayer silica's cage for Ar, Kr and Xe are 1% under, 11% over and 22% over those that we infer from release temperatures on Ru (Zhong et al., Adv. Funct. Mater. 29, 1806583), so their rise from Ar to Xe is 57% too steep. Ten wells on graphene are 19% deeper in all than values scaled from graphite's, and neon's twice as deep. Three wells' heights are within 4%. Of twelve measured limits on rates through perfect sheets, ten are met, and for two we have no rate. We found no measured barrier for a known vacancy, boundary or hole, so those are unchecked.", "known_errors": "The search can miss a lower path or minimum. Eight random cases were searched again, harder and from another seed: seven gave the same within 2 meV, and one a top 16% higher. In cells 1.8 times as large, three cases on graphene and h-BN had tops and wells within 7%. The other functionals are at the main one's lattice constant, so part of their spread is strain. In graphene and h-BN, RPBE gains about 0.8 eV for each Å by which the sheet's bonds lengthen in all, which can be most of a low barrier, and rev-vdW-DF2 a third of that. On the chalcogenides that turns the relaxations' noise into up to 0.01 eV, or all of helium's well. ", "definitions": "Energies count from the free, relaxed gas and the empty sheet, unless they say otherwise. The path runs from above the sheet to below it. A height is that of the gas's centre of mass over the sheet's middle plane, as that lies about the opening. A well is a minimum in which the gas is whole, and none of its atoms lies within 1.2 times their covalent radii's sum of one of the sheet's. A minimum that fails that test counts as bonded, but for a noble gas's. The energy that is simply called the well's is that of the lowest before the path's first hump, or where the faces are alike, of any deeper one after its last, whose mirror image would come first. One within the opening is any between the first and last humps, and can lie outside the sheet. The contacts are the shortest, and the tightest for the atoms' covalent radii, and needn't be whole shells. An element's widening is the mean move, away from the gas and within the sheet's plane, of its atom that is nearest to the gas and any up to 0.3 Å further.", "doubts": ["Some of these results are doubtful; see the notes after them."], "empty_sheet": {"cell": "W27S52", "lattice_constant_A": 3.175, "faces_are_alike": true, "widest_straight_channel_radius_to_the_nuclei_A": 1.74, "cell_moment_muB": 0, "gap_between_the_cells_levels_at_Γ_eV": {"r²SCAN+rVV10": 1.37, "HSE06+D3(BJ)": 1.82}, "about": "It was relaxed from the lowest form that an earlier search, in our DFT code, had found from starts near the plain cut. One whose atoms have hopped to other sites could be lower.", "largest_move_as_the_opening_relaxed_A": 0.2}, "free_gas": {"moment_muB": 0}, "energies": {"top_over_the_free_gas_eV": {"r²SCAN+rVV10": 7.79, "HSE06+D3(BJ)": 7.39, "rev-vdW-DF2": 7.68, "RPBE+D3(0)": 8.3}, "well_over_the_free_gas_eV": {"r²SCAN+rVV10": -0.15, "HSE06+D3(BJ)": -0.186, "rev-vdW-DF2": -0.141, "RPBE+D3(0)": -0.155}, "top_over_the_well_eV": {"r²SCAN+rVV10": 7.94, "HSE06+D3(BJ)": 7.58, "rev-vdW-DF2": 7.83, "RPBE+D3(0)": 8.46}}, "agreement": {"top_over_the_free_gas": "The 4 functionals span 0.91 eV (12% of r²SCAN+rVV10's value), and agree on the sign.", "well_over_the_free_gas": "The 4 functionals span 0.045 eV (30% of r²SCAN+rVV10's value), and agree on the sign."}, "the_gas's_vibrations_per_cm": {"about": "Harmonic, with the sheet held still, and negative where imaginary. Those under about 100 are within the noise.", "at_the_top": [240, 312], "along_the_path": 52}, "what_zero_point_energy_would_add_to_the_top_eV": 0.034, "rates": {"about": "Passages a second through one opening, from the gas at 1 bar, by harmonic transition-state theory with no tunnelling: the prefactor times exp(−top/kT). The prefactor has the ideal gas's free energy, and its vibrations and zero-point energy, free and at the top, with the sheet held still and soft or imaginary modes taken as at least 50 cm⁻¹. It counts one saddle, however many alike there are, and assumes that the opening is empty, so it's rough, by a factor of ten or more. A method whose rate would exceed that at which the gas arrives at the channel is left out.", "at_25_C": {"the_gas's_entropy_J_per_mol_K": 155, "log10_of_arrivals_per_s": 8.4, "log10_of_the_prefactor_per_s": 5.5, "log10_of_the_rate_per_s": {"r²SCAN+rVV10": -126.2, "HSE06+D3(BJ)": -119.4, "rev-vdW-DF2": -124.3, "RPBE+D3(0)": -134.8}, "spread_in_decades": 15.4}, "at_400_C": {"the_gas's_entropy_J_per_mol_K": 172, "log10_of_arrivals_per_s": 8.2, "log10_of_the_prefactor_per_s": 5.7, "log10_of_the_rate_per_s": {"r²SCAN+rVV10": -52.6, "HSE06+D3(BJ)": -49.6, "rev-vdW-DF2": -51.8, "RPBE+D3(0)": -56.4}, "spread_in_decades": 6.8}}, "well_before_the_top": {"height_A": 4.05, "from_the_axis_A": 0.02, "closest_contacts_A": ["Ar to W 4.37", "Ar to W 4.37", "Ar to W 4.38", "Ar to S 3.93", "Ar to S 3.94", "Ar to S 3.94"], "bader_charge_e": -0.01, "largest_move_of_a_sheet_atom_A": 0.0, "cell_moment_muB": 0, "gap_between_the_cells_levels_at_Γ_eV": {"r²SCAN+rVV10": 1.37, "HSE06+D3(BJ)": 1.82}}, "top_of_the_path": {"height_A": 0.0, "from_the_axis_A": 0.79, "closest_contacts_A": ["Ar to W 2.47", "Ar to W 2.49", "Ar to W 2.49"], "bader_charge_e": -0.12, "widening_A": {"W": 0.77}, "largest_move_of_a_sheet_atom_A": 1.62, "sheet_bonds_opened": ["W–W from 2.83 to 4.76 Å", "W–W from 2.83 to 4.76 Å"], "sheet_bonds_made": ["S–W from 4.15 to 2.55 Å", "S–W from 4.15 to 2.55 Å"], "cell_moment_muB": 0, "gap_between_the_cells_levels_at_Γ_eV": {"r²SCAN+rVV10": 0.51, "HSE06+D3(BJ)": 0.73}, "energy_of_deforming_the_sheet_alone_eV": 5.57}, "path": {"about": "In r²SCAN+rVV10 on the quicker settings and the coarser mesh, with the smearing's entropy. Here energies count from the first image, in which the gas is already near the sheet, at about -0.12 eV from the free gas. The images include the saddles that were climbed. The others are only roughly relaxed, on springs, and can lie a few per cent over those. Of two humps that mirror each other only one was climbed. ", "images_height_A": [4.55, 4.01, 3.49, 2.96, 2.48, 2.06, 1.72, 1.59, 1.04, 0.56, 0.0, -0.53, -1.02, -1.6, -1.64, -2.05, -2.45, -2.95, -3.48, -4.01, -4.55], "images_eV": [0.0, -0.02, 0.07, 0.55, 1.83, 3.54, 5.6, 6.24, 7.11, 7.4, 7.47, 7.4, 7.14, 6.36, 5.37, 3.4, 1.85, 0.57, 0.07, -0.02, 0.0], "saddles": [{"height_A": 0.0, "eV": 7.47}], "other_paths_tops_eV": [7.47]}, "structures": {"about": "Cartesian positions in Å, from r²SCAN+rVV10, of the guest and then of 24 of the sheet's atoms about its way.", "cell": [[14.286, 8.248, 0.0], [-14.286, 8.248, 0.0], [0.0, 0.0, 17.0]], "empty": ["W 3.12 -1.80 0.00", "W 1.42 0.82 0.00", "S 3.06 0.02 1.55", "S 3.06 0.02 -1.55", "W 4.72 0.92 0.00", "W -1.42 0.82 0.00", "W -3.15 3.63 0.00", "S -1.54 2.64 1.55", "S -1.54 2.64 -1.55", "W 0.00 3.61 0.00", "S 1.54 2.64 1.55", "S 1.54 2.64 -1.55", "W 3.15 3.63 0.00", "S 4.75 2.74 1.56", "S 4.75 2.74 -1.56", "W -3.12 -1.80 0.00", "S -1.51 -2.66 1.55", "S -1.51 -2.66 -1.55", "W 1.56 -4.54 0.00", "W 0.00 -1.64 0.00", "S 1.51 -2.66 1.55", "S 1.51 -2.66 -1.55", "S -3.06 0.02 1.55", "S -3.06 0.02 -1.55"], "well_before_the_top": ["Ar 0.00 0.02 4.05", "W 3.12 -1.80 0.00", "W 1.42 0.82 0.00", "S 3.05 0.02 1.55", "S 3.06 0.02 -1.56", "W 4.72 0.92 0.00", "W -1.42 0.82 0.00", "W -3.15 3.63 0.00", "S -1.54 2.64 1.55", "S -1.54 2.64 -1.56", "W 0.00 3.61 0.00", "S 1.54 2.64 1.55", "S 1.54 2.64 -1.56", "W 3.15 3.63 0.00", "S 4.75 2.74 1.56", "S 4.75 2.74 -1.56", "W -3.12 -1.80 0.00", "S -1.51 -2.65 1.55", "S -1.51 -2.66 -1.56", "W 1.56 -4.54 0.00", "W 0.00 -1.64 0.00", "S 1.51 -2.65 1.55", "S 1.51 -2.66 -1.56", "S -3.05 0.02 1.55", "S -3.06 0.02 -1.56"], "top_of_the_path": ["Ar 0.68 0.39 0.00", "W 3.25 -1.88 0.00", "W 2.82 1.63 0.00", "S 3.40 -0.11 1.58", "S 3.39 -0.11 -1.58", "W 5.10 0.66 0.00", "W -1.81 0.51 0.00", "W -3.11 3.55 0.00", "S -1.49 2.51 1.50", "S -1.49 2.51 -1.50", "W 0.00 3.75 0.00", "S 1.60 3.00 1.59", "S 1.60 2.99 -1.58", "W 3.12 4.09 0.00", "S 4.61 2.66 1.49", "S 4.61 2.66 -1.48", "W -3.35 -1.93 0.00", "S -1.77 -2.78 1.62", "S -1.77 -2.78 -1.63", "W 1.52 -4.47 0.00", "W -0.46 -1.82 0.00", "S 1.43 -2.55 1.50", "S 1.43 -2.55 -1.50", "S -3.29 -0.14 1.62", "S -3.29 -0.14 -1.63"]}, "notes_on_the_results": {"doubts": ["The top of the path lies at 7.72 eV from the free guest in r²SCAN+rVV10's final single points on the coarser mesh, but at 7.35 on the quicker settings, so either the softer datasets matter that much, or one of those runs is in another state."]}, "run_times": ["r²SCAN+rVV10 relaxations of the perfect sheet's unit in VASP, at eight lattice constants (3 atoms): 508 s on 32 vCPUs (AMD EPYC).", "r²SCAN+rVV10 relaxation in VASP, with any trials of other spin states, 5 runs (79 to 80 atoms): 313 to 780 s each on 32 vCPUs (AMD EPYC, Intel Xeon).", "a search for resting places and paths, by the learned potential PET-MAD-S 1.6 (80 atoms): 677 s on 8 vCPUs (AMD EPYC).", "r²SCAN+rVV10 relaxation of one image across its path, in VASP, 74 runs (80 atoms): 345 to 11,312 s each on 16 vCPUs (AMD EPYC, Intel Xeon).", "r²SCAN+rVV10 search for a saddle in VASP, with the guest's vibrations and any trials of other spin states there, 3 runs (80 atoms): 1,746 to 2,307 s each on 32 vCPUs (AMD EPYC).", "r²SCAN+rVV10 search for a saddle in VASP, which didn't settle (80 atoms): 9,951 s on 32 vCPUs (AMD EPYC).", "single points in VASP, with any trials of other spin states, by r²SCAN+rVV10, rev-vdW-DF2, RPBE+D3(0), 3 runs (79 to 80 atoms): 2,690 to 7,518 s each on 16 vCPUs (AMD EPYC).", "single points in VASP, with any trials of other spin states, by r²SCAN+rVV10, HSE06+D3(BJ), 3 runs (79 to 80 atoms): 1,854 to 8,854 s each on 32 vCPUs (AMD EPYC).", "single points in VASP, with any trials of other spin states, by r²SCAN+rVV10 (79 atoms): 3,396 s on 16 vCPUs (Intel Xeon).", "single points in VASP, with any trials of other spin states, by r²SCAN+rVV10, rev-vdW-DF2, RPBE+D3(0) (1 atoms): 261 s on 8 vCPUs (AMD EPYC).", "single points in VASP, with any trials of other spin states, by r²SCAN+rVV10, HSE06+D3(BJ) (1 atoms): 161 s on 8 vCPUs (AMD EPYC).", "single points in VASP, with any trials of other spin states, by r²SCAN+rVV10 (1 atoms): 88 s on 8 vCPUs (AMD EPYC)."]}